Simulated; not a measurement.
{"formula": "NaLiAg2Cl6", "space_group": "C2/c", "property": "electric field gradients and quadrupole couplings", "method": {"name": "r²SCAN+rVV10", "program": "dft", "known_error": "In our tests on 74 crystals, 83 quadrupole couplings of various elements lay typically 10% from the measured ones, and within 25% four times in five, though small ones can be far off."}, "notes": ["The gradients are for atoms at rest. Vzz is the tensor's principal value of largest size. A coupling is the size of eQVzz/h, for the isotope's tabulated quadrupole moment Q (Stone, IAEA, INDC(NDS)-0833, 2021). A site's number counts its element's sites in the structure's order."], "caution": "Some of these results are doubtful; see the notes after them.", "values": {"sites": {"Na": {"Vzz_1e21_V_per_m2": -0.35, "asymmetry": 0.18, "isotope": "23Na", "quadrupole_coupling_size_MHz": 0.886, "highest_NQR_line_MHz": 0.445}, "Li": {"Vzz_1e21_V_per_m2": -0.08, "asymmetry": 0.34, "isotope": "7Li", "quadrupole_coupling_size_MHz": 0.074, "highest_NQR_line_MHz": 0.038}, "Ag": {"Vzz_1e21_V_per_m2": 10.3, "asymmetry": 0.02}, "Cl1": {"Vzz_1e21_V_per_m2": 13.3, "asymmetry": 0.2, "Vzz_axis": "towards a neighbouring Ag", "isotope": "35Cl", "quadrupole_coupling_size_MHz": 26.2, "highest_NQR_line_MHz": 13.2}, "Cl2": {"Vzz_1e21_V_per_m2": 19.0, "asymmetry": 0.31, "Vzz_axis": "towards a neighbouring Ag", "isotope": "35Cl", "quadrupole_coupling_size_MHz": 37.5, "highest_NQR_line_MHz": 19.1}, "Cl3": {"Vzz_1e21_V_per_m2": 26.7, "asymmetry": 0.09, "Vzz_axis": "towards a neighbouring Ag", "isotope": "35Cl", "quadrupole_coupling_size_MHz": 52.8, "highest_NQR_line_MHz": 26.5}}}, "structure": {"cell": {"a": 13.172, "b": 7.894, "c": 9.944, "beta": 113}, "sites": [["Na", "4e", 0, 0.2333, 0.25], ["Li", "4e", 0, 0.7195, 0.25], ["Ag", "8f", 0.1677, 0.043, 0.0822], ["Cl", "8f", 0.0045, 0.2196, 0.9877], ["Cl", "8f", 0.1404, 0.4938, 0.3158], ["Cl", "8f", 0.1639, -0.0111, 0.3303]], "relaxed_in": "r²SCAN+rVV10", "starting_structure": "a calculated one from the Alexandria database"}, "ground_state": {"method": "r²SCAN+rVV10", "program": "dft", "energy_above_hull_meV_per_atom": 75, "magnetic_order": "none"}, "notes_on_the_results": {"notes": ["By Löwdin's projections, Cl1's p orbital along the axis of Vzz holds 1.73 electrons, and the two across it 1.93 each on average; Cl2's p orbital along the axis of Vzz holds 1.66 electrons, and the two across it 1.96 each on average; Cl3's p orbital along the axis of Vzz holds 1.57 electrons, and the two across it 1.96 each on average. These counts move charge from anions to cations, so they compare only between sites with like neighbours, and to about 0.03 electron. In our tests such counts followed large changes of a gradient, but not always those of about 10%.", "At Na, Li and Ag, a coarser mesh of k-points may change the gradient by up to a quarter, or by 0.04 × 10²¹ V/m² where it is small.", "The remaining notes are on the crystal's structure and ground state.", "The crystal's relaxation moved far from the starting structure.", "The ground state's bands, in r²SCAN+rVV10, touch or overlap only slightly, and that functional can close a real gap."]}, "run_times": {"this_property": ["r²SCAN+rVV10 single point with electric field gradients, 2 runs (20 atoms): 28 s (192 k-points) and 53 s (400 k-points) on 16 vCPUs (Intel Xeon).", "r²SCAN+rVV10 single point (20 atoms, 192 k-points): 20 s on 16 vCPUs (AMD EPYC).", "Together these used 27 vCPU-minutes."]}}